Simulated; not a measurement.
{"formula": "Sc3Ru3GeAs2", "space_group": "P-62m", "property": "orbital make-up of the electronic states", "method": {"name": "r²SCAN, with Löwdin's projections of the states", "program": "our DFT code", "known_error": "In our tests on 61 crystals, our DFT code and VASP agreed within 0.05 eV on a centre and 1 point on a share nine times in ten, but another choice of orbitals often changes a share by 10 to 60% of itself, and typically moves a centre by 0.1 eV, or by 0.3 for an early metal's d and 0.7 for a metal's p."}, "notes": ["Our DFT code projects the states on free atoms' orbitals, made orthogonal by Löwdin's method, and our own script averages over energy, so counts and shares are approximate.", "A shell's centre is the mean energy of the middle 80% of its filled states, over all its element's atoms, and its marks are the means around their 10% and 90% points. Its count includes its share of the bonds, so a formally empty shell has one too.", "Energies are from the Fermi level, and states are counted down to −12 eV, or −17 for Sc 3d, Ge 4s, Ge 4p, As 4s and As 4p. A shell may have gaps between its marks, so its centre is a mean and needn't be a level. Weight in a distant band can pull a mark far out, and the centre too.", "Densities of states are of both spins, and are converged to about 5%, except beside narrow peaks and in dips. Those at the Fermi level are averaged over about 0.1 eV, so beside a steep edge they take in its tail.", "The rest of the states lies in shells that aren't named, such as most elements' outer s, or in no orbital, as between the atoms. Most metals' empty p shells aren't projected on, so their neighbours' counts and shares take in part of that weight.", "The d shell of Sc is wide enough to take in part of the neighbours' states, so its weight in the filled states and at the Fermi level can be too high."], "structure": {"cell": {"a": 6.745, "c": 3.688}, "sites": [["Sc", "3f", 0.4081, 0, 0], ["Ru", "3g", 0.754, 0, 0.5], ["Ge", "1a", 0, 0, 0], ["As", "2d", "1/3", "2/3", 0.5]], "relaxed_in": "r²SCAN", "starting_structure": "a calculated one from the Open Quantum Materials Database"}, "values": {"filled_shells": {"Sc 3d": {"electrons_per_atom": 1.9, "centre_eV": -2.61, "lower_mark_eV": -7.0, "upper_mark_eV": -0.8}, "Ru 4d": {"electrons_per_atom": 7.5, "centre_eV": -2.39, "lower_mark_eV": -4.8, "upper_mark_eV": -0.9}, "Ge 4s": {"electrons_per_atom": 1.3, "centre_eV": -9.97, "lower_mark_eV": -10.3, "upper_mark_eV": -6.5}, "Ge 4p": {"electrons_per_atom": 2.8, "centre_eV": -4.09, "lower_mark_eV": -5.7, "upper_mark_eV": -1.6}, "As 4s": {"electrons_per_atom": 1.5, "centre_eV": -11.96, "lower_mark_eV": -12.5, "upper_mark_eV": -9.9}, "As 4p": {"electrons_per_atom": 3.9, "centre_eV": -4.05, "lower_mark_eV": -5.7, "upper_mark_eV": -1.4}}, "states_at_the_fermi_level_per_eV_per_atom": 0.27, "mean_states_per_eV_per_atom_in_ranges_from_the_fermi_level": {"−1.5 to 0 eV": 0.7, "−0.3 to 0 eV": 0.35, "0 to 0.3 eV": 0.26, "0 to 1.5 eV": 0.53}, "shares_at_the_fermi_level_percent": {"Ru 4d": 65, "Sc 3d": 18, "As 4p": 5, "Ge 4p": 5, "Ge 4s": 1, "the rest": 6}, "states_at_the_fermi_level_per_eV_per_atom_of_its_element": {"Sc 3d": 0.15, "Ru 4d": 0.53, "Ge 4s": 0.028, "Ge 4p": 0.12, "As 4s": 0.004, "As 4p": 0.063}}, "ground_state": {"method": "r²SCAN", "program": "our DFT code", "energy_above_hull_meV_per_atom": 0, "magnetic_order": "none"}, "notes_on_the_results": {"notes": ["Within 1.5 eV of the Fermi level the density of states, per eV and atom and averaged over about 0.1 eV, is highest (1.22) at −1.25 eV. It stays above half of that from −2.68 to −0.73 eV, which reaches beyond those 1.5 eV. Within 1.5 eV of the Fermi level it is lowest (0.25) at −0.40 eV."]}, "run_times": {"this_property": ["Our DFT code, r²SCAN single point with density of states (9 atoms, 360 k-points, 2,178-point k-mesh for the density of states): 82 s on 4 vCPUs (AMD EPYC)."]}}